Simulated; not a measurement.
{"series": "XPS lines: interstitial H beside site 99 in a stack of HfO₂/SiO₂ on Si(001), and in stacks of the same bonding, by the channel's share of Ge", "what_changes": "the channel's share of Ge. The atom with the hole differs too, as each member says", "about": "These values are gathered from the members' own records, and the series may have further members that aren't given here. A pair of members is compared in the methods that have both. The methods disagree on it if two put it in opposite orders, each by more than any stated margin, and it's otherwise too close to tell if one is within that margin. Signs are counted likewise. A percentage is null where the mean size is within the margin. Agreement between methods doesn't show that they're right.", "quantities": [{"quantity": "the change that the defect makes in an atom's O 1s binding energy, in eV, with the defect in charge +1", "methods_and_checks": [{"for": ["0%: interstitial H, 0.9 Å into the Si from interface 1: O97, 2.5 Å from the defect's centre, with bonds to two Si"], "about": "XPS binding energies by ΔSCF in VASP 6.6.1, with plane waves to 420 eV and PAW potentials, in the screened hybrid HSE06, the meta-GGA r²SCAN and the GGA PBEsol, each self-consistent. A binding energy is the total energy with one core electron taken from one atom, less the ground state's, with the atoms held. The valence electrons relax about the hole. The hole is spherical and has no spin, and the other core electrons are frozen, so there are no multiplets, spin–orbit splittings, satellites or widths. The structures were relaxed beforehand in our DFT code's HSE06. The runs have the one k-point (¼, ¼, ¼). The electron leaves the cell, and the hole's periodic images are removed by this study's own solution of Komsa and Pasquarello's model, with the layers' calculated optical permittivities. That leaves a lone hole at its nearest interface, with the thick layer on each side going on for ever, and with any layer of under 8.5 Å between them as it is. No layer has free carriers. The defect has the lowest form that a search found near its site, from starts that were built by rule or proposed by learned potentials. It's named as it was built, and its bonds show what it became. Only a few of the added and near atoms have a hole. Most near ones were picked for a bond to an added atom or for the largest change of their potential in our DFT code, so they aren't typical. Each charge has the spin that a search for lower electronic states found in our DFT code, and keeps it with the hole. Of the charges that stayed at the defect, those given are up to three that HSE06 has lowest as the Fermi level crosses the gap of Si, with the one at its top, and the neutral one of a bare O vacancy. None under −4 was tried, and those over +4 only for some impurities and added protons. The defect's own images are removed by that model too, with static permittivities, and its cell is lined up with the clean stack at the far atoms. Each binding energy is calculated as a difference from the same line in a gas, and put on an absolute scale by the measured O 1s at 539.9 eV in H₂O (as given in Huang, J. Chem. Theory Comput., 20, 7990, 2024). A shift uses no measured value. The valence edge of Si is its bulk's, at the layer's middle in the clean stack, in each functional's own bands, and a crystal's includes spin–orbit coupling. Its distance from this cell's last filled level is our DFT code's, with r²SCAN's for PBEsol. A measurement from the Fermi level is higher by that level's height over the edge. Against measurements, this study's HSE06 values (r²SCAN's at metals) were off on average by 0.32 eV (28.4%) in 55 shifts of atoms at interfaces or defects (with the right sign in 50 of the 51 of 0.3 eV or more), 0.33 eV (12.1%) in 16 shifts between layers (with the right sign in 16 of the 16 of 0.3 eV or more) and 0.42 eV (42% of a typical shift of 1 eV) in 38 lines counted from another element's or from a metal's Fermi level. Our marks are 25% with nine right signs in ten for each of the first two groups, and 0.5 eV for the third. By those, the first misses. Without GeO₂'s values, whose miss led us to change Ge's PAW file, the first group was 0.29 eV (26.6%) off, and the first misses. 49 more measured values have no calculated one. A measured peak's assignment to a bonding is itself often inferred, and some were measured on another shell, as Ga's and Ge's 3d. Of the shifts in the first two groups, O's 12 were 0.50 eV (32.1%) off. As a test of the frozen core, HSE06's shifts between gas molecules were set against all-electron ΔSCF in PySCF: O 1s was, on average over 15 shifts, 0.02 eV (1%) off. Each value is one atom's, in one small model, and atoms of one bonding differ by a few tenths of an eV in a glass. The core is frozen but for the hole."}, {"for": ["25%: interstitial H, 0.9 Å into the Si₀.₇₅Ge₀.₂₅ from interface 1: O97, 2.6 Å from the defect's centre, with bonds to two Si"], "about": "XPS binding energies by ΔSCF in VASP 6.6.1, with plane waves to 420 eV and PAW potentials, in the screened hybrid HSE06, the meta-GGA r²SCAN and the GGA PBEsol, each self-consistent. A binding energy is the total energy with one core electron taken from one atom, less the ground state's, with the atoms held. The valence electrons relax about the hole. The hole is spherical and has no spin, and the other core electrons are frozen, so there are no multiplets, spin–orbit splittings, satellites or widths. The structures were relaxed beforehand in our DFT code's HSE06. The runs have the one k-point (¼, ¼, ¼). The electron leaves the cell, and the hole's periodic images are removed by this study's own solution of Komsa and Pasquarello's model, with the layers' calculated optical permittivities. That leaves a lone hole at its nearest interface, with the thick layer on each side going on for ever, and with any layer of under 8.5 Å between them as it is. No layer has free carriers. The defect has the lowest form that a search found near its site, from starts that were built by rule or proposed by learned potentials. It's named as it was built, and its bonds show what it became. Only a few of the added and near atoms have a hole. Most near ones were picked for a bond to an added atom or for the largest change of their potential in our DFT code, so they aren't typical. Each charge has the spin that a search for lower electronic states found in our DFT code, and keeps it with the hole. Of the charges that stayed at the defect, those given are up to three that HSE06 has lowest as the Fermi level crosses the gap of Si₀.₇₅Ge₀.₂₅, with the one at its top, and the neutral one of a bare O vacancy. None under −4 was tried, and those over +4 only for some impurities and added protons. The defect's own images are removed by that model too, with static permittivities, and its cell is lined up with the clean stack at the far atoms. Each binding energy is calculated as a difference from the same line in a gas, and put on an absolute scale by the measured O 1s at 539.9 eV in H₂O (as given in Huang, J. Chem. Theory Comput., 20, 7990, 2024). A shift uses no measured value. The valence edge of Si₀.₇₅Ge₀.₂₅ is its bulk's, at the layer's middle in the clean stack, in each functional's own bands, and a crystal's includes spin–orbit coupling. Its distance from this cell's last filled level is our DFT code's, with r²SCAN's for PBEsol. A measurement from the Fermi level is higher by that level's height over the edge. Against measurements, this study's HSE06 values (r²SCAN's at metals) were off on average by 0.32 eV (28.4%) in 55 shifts of atoms at interfaces or defects (with the right sign in 50 of the 51 of 0.3 eV or more), 0.33 eV (12.1%) in 16 shifts between layers (with the right sign in 16 of the 16 of 0.3 eV or more) and 0.42 eV (42% of a typical shift of 1 eV) in 38 lines counted from another element's or from a metal's Fermi level. Our marks are 25% with nine right signs in ten for each of the first two groups, and 0.5 eV for the third. By those, the first misses. Without GeO₂'s values, whose miss led us to change Ge's PAW file, the first group was 0.29 eV (26.6%) off, and the first misses. 49 more measured values have no calculated one. A measured peak's assignment to a bonding is itself often inferred, and some were measured on another shell, as Ga's and Ge's 3d. Of the shifts in the first two groups, O's 12 were 0.50 eV (32.1%) off. As a test of the frozen core, HSE06's shifts between gas molecules were set against all-electron ΔSCF in PySCF: O 1s was, on average over 15 shifts, 0.02 eV (1%) off. Each value is one atom's, in one small model, and atoms of one bonding differ by a few tenths of an eV in a glass. The core is frozen but for the hole."}], "members": [{"member": "0%: interstitial H, 0.9 Å into the Si from interface 1: O97, 2.5 Å from the defect's centre, with bonds to two Si"}, {"member": "25%: interstitial H, 0.9 Å into the Si₀.₇₅Ge₀.₂₅ from interface 1: O97, 2.6 Å from the defect's centre, with bonds to two Si"}]}, {"quantity": "the change that the defect makes in an atom's Si 2p binding energy, in eV, with the defect in charge +1", "methods_and_checks": [{"for": ["0%: interstitial H, 0.9 Å into the Si from interface 1: Si85, bonded to the added H, with bonds to three Si and one H", "0%: interstitial H, 0.9 Å into the Si from interface 1: Si96, 4.6 Å from the defect's centre, with bonds to two O and two Si"], "about": "XPS binding energies by ΔSCF in VASP 6.6.1, with plane waves to 420 eV and PAW potentials, in the screened hybrid HSE06, the meta-GGA r²SCAN and the GGA PBEsol, each self-consistent. A binding energy is the total energy with one core electron taken from one atom, less the ground state's, with the atoms held. The valence electrons relax about the hole. The hole is spherical and has no spin, and the other core electrons are frozen, so there are no multiplets, spin–orbit splittings, satellites or widths. The structures were relaxed beforehand in our DFT code's HSE06. The runs have the one k-point (¼, ¼, ¼). The electron leaves the cell, and the hole's periodic images are removed by this study's own solution of Komsa and Pasquarello's model, with the layers' calculated optical permittivities. That leaves a lone hole at its nearest interface, with the thick layer on each side going on for ever, and with any layer of under 8.5 Å between them as it is. No layer has free carriers. The defect has the lowest form that a search found near its site, from starts that were built by rule or proposed by learned potentials. It's named as it was built, and its bonds show what it became. Only a few of the added and near atoms have a hole. Most near ones were picked for a bond to an added atom or for the largest change of their potential in our DFT code, so they aren't typical. Each charge has the spin that a search for lower electronic states found in our DFT code, and keeps it with the hole. Of the charges that stayed at the defect, those given are up to three that HSE06 has lowest as the Fermi level crosses the gap of Si, with the one at its top, and the neutral one of a bare O vacancy. None under −4 was tried, and those over +4 only for some impurities and added protons. The defect's own images are removed by that model too, with static permittivities, and its cell is lined up with the clean stack at the far atoms. Each binding energy is calculated as a difference from the same line in a gas, and put on an absolute scale by the measured Si 2p at 107.3 eV in SiH₄ (as given in Ozaki, arXiv:1607.05544, 2016). A shift uses no measured value. The valence edge of Si is its bulk's, at the layer's middle in the clean stack, in each functional's own bands, and a crystal's includes spin–orbit coupling. Its distance from this cell's last filled level is our DFT code's, with r²SCAN's for PBEsol. A measurement from the Fermi level is higher by that level's height over the edge. Against measurements, this study's HSE06 values (r²SCAN's at metals) were off on average by 0.32 eV (28.4%) in 55 shifts of atoms at interfaces or defects (with the right sign in 50 of the 51 of 0.3 eV or more), 0.33 eV (12.1%) in 16 shifts between layers (with the right sign in 16 of the 16 of 0.3 eV or more) and 0.42 eV (42% of a typical shift of 1 eV) in 38 lines counted from another element's or from a metal's Fermi level. Our marks are 25% with nine right signs in ten for each of the first two groups, and 0.5 eV for the third. By those, the first misses. Without GeO₂'s values, whose miss led us to change Ge's PAW file, the first group was 0.29 eV (26.6%) off, and the first misses. 49 more measured values have no calculated one. A measured peak's assignment to a bonding is itself often inferred, and some were measured on another shell, as Ga's and Ge's 3d. Of the shifts in the first two groups, Si's 36 were 0.20 eV (10.8%) off. As a test of the frozen core, HSE06's shifts between gas molecules were set against all-electron ΔSCF in PySCF: Si 2p was, on average over 5 shifts, 0.26 eV (12%) too large. Each value is one atom's, in one small model, and atoms of one bonding differ by a few tenths of an eV in a glass. The core is frozen but for the hole."}, {"for": ["25%: interstitial H, 0.9 Å into the Si₀.₇₅Ge₀.₂₅ from interface 1: Si96, 4.6 Å from the defect's centre, with bonds to two O, one Ge and one Si"], "about": "XPS binding energies by ΔSCF in VASP 6.6.1, with plane waves to 420 eV and PAW potentials, in the screened hybrid HSE06, the meta-GGA r²SCAN and the GGA PBEsol, each self-consistent. A binding energy is the total energy with one core electron taken from one atom, less the ground state's, with the atoms held. The valence electrons relax about the hole. The hole is spherical and has no spin, and the other core electrons are frozen, so there are no multiplets, spin–orbit splittings, satellites or widths. The structures were relaxed beforehand in our DFT code's HSE06. The runs have the one k-point (¼, ¼, ¼). The electron leaves the cell, and the hole's periodic images are removed by this study's own solution of Komsa and Pasquarello's model, with the layers' calculated optical permittivities. That leaves a lone hole at its nearest interface, with the thick layer on each side going on for ever, and with any layer of under 8.5 Å between them as it is. No layer has free carriers. The defect has the lowest form that a search found near its site, from starts that were built by rule or proposed by learned potentials. It's named as it was built, and its bonds show what it became. Only a few of the added and near atoms have a hole. Most near ones were picked for a bond to an added atom or for the largest change of their potential in our DFT code, so they aren't typical. Each charge has the spin that a search for lower electronic states found in our DFT code, and keeps it with the hole. Of the charges that stayed at the defect, those given are up to three that HSE06 has lowest as the Fermi level crosses the gap of Si₀.₇₅Ge₀.₂₅, with the one at its top, and the neutral one of a bare O vacancy. None under −4 was tried, and those over +4 only for some impurities and added protons. The defect's own images are removed by that model too, with static permittivities, and its cell is lined up with the clean stack at the far atoms. Each binding energy is calculated as a difference from the same line in a gas, and put on an absolute scale by the measured Si 2p at 107.3 eV in SiH₄ (as given in Ozaki, arXiv:1607.05544, 2016). A shift uses no measured value. The valence edge of Si₀.₇₅Ge₀.₂₅ is its bulk's, at the layer's middle in the clean stack, in each functional's own bands, and a crystal's includes spin–orbit coupling. Its distance from this cell's last filled level is our DFT code's, with r²SCAN's for PBEsol. A measurement from the Fermi level is higher by that level's height over the edge. Against measurements, this study's HSE06 values (r²SCAN's at metals) were off on average by 0.32 eV (28.4%) in 55 shifts of atoms at interfaces or defects (with the right sign in 50 of the 51 of 0.3 eV or more), 0.33 eV (12.1%) in 16 shifts between layers (with the right sign in 16 of the 16 of 0.3 eV or more) and 0.42 eV (42% of a typical shift of 1 eV) in 38 lines counted from another element's or from a metal's Fermi level. Our marks are 25% with nine right signs in ten for each of the first two groups, and 0.5 eV for the third. By those, the first misses. Without GeO₂'s values, whose miss led us to change Ge's PAW file, the first group was 0.29 eV (26.6%) off, and the first misses. 49 more measured values have no calculated one. A measured peak's assignment to a bonding is itself often inferred, and some were measured on another shell, as Ga's and Ge's 3d. Of the shifts in the first two groups, Si's 36 were 0.20 eV (10.8%) off. As a test of the frozen core, HSE06's shifts between gas molecules were set against all-electron ΔSCF in PySCF: Si 2p was, on average over 5 shifts, 0.26 eV (12%) too large. Each value is one atom's, in one small model, and atoms of one bonding differ by a few tenths of an eV in a glass. The core is frozen but for the hole."}], "members": [{"member": "0%: interstitial H, 0.9 Å into the Si from interface 1: Si85, bonded to the added H, with bonds to three Si and one H"}, {"member": "0%: interstitial H, 0.9 Å into the Si from interface 1: Si96, 4.6 Å from the defect's centre, with bonds to two O and two Si"}, {"member": "25%: interstitial H, 0.9 Å into the Si₀.₇₅Ge₀.₂₅ from interface 1: Si96, 4.6 Å from the defect's centre, with bonds to two O, one Ge and one Si"}]}, {"quantity": "the change that the defect makes in an atom's O 1s binding energy, in eV, with the defect in charge 0", "methods_and_checks": [{"for": ["0%: interstitial H, 1.4 Å into the amorphous SiO₂ from interface 1: O97, 5.8 Å from the defect's centre, with bonds to two Si"], "about": "XPS binding energies by ΔSCF in VASP 6.6.1, with plane waves to 420 eV and PAW potentials, in the screened hybrid HSE06, the meta-GGA r²SCAN and the GGA PBEsol, each self-consistent. A binding energy is the total energy with one core electron taken from one atom, less the ground state's, with the atoms held. The valence electrons relax about the hole. The hole is spherical and has no spin, and the other core electrons are frozen, so there are no multiplets, spin–orbit splittings, satellites or widths. The structures were relaxed beforehand in our DFT code's HSE06. The runs have the one k-point (¼, ¼, ¼). The electron leaves the cell, and the hole's periodic images are removed by this study's own solution of Komsa and Pasquarello's model, with the layers' calculated optical permittivities. That leaves a lone hole at its nearest interface, with the thick layer on each side going on for ever, and with any layer of under 8.5 Å between them as it is. No layer has free carriers. The defect has the lowest form that a search found near its site, from starts that were built by rule or proposed by learned potentials. It's named as it was built, and its bonds show what it became. Only a few of the added and near atoms have a hole. Most near ones were picked for a bond to an added atom or for the largest change of their potential in our DFT code, so they aren't typical. Each charge has the spin that a search for lower electronic states found in our DFT code, and keeps it with the hole. Of the charges that stayed at the defect, those given are up to three that HSE06 has lowest as the Fermi level crosses the gap of Si, with the one at its top, and the neutral one of a bare O vacancy. None under −4 was tried, and those over +4 only for some impurities and added protons. The defect's own images are removed by that model too, with static permittivities, and its cell is lined up with the clean stack at the far atoms. Each binding energy is calculated as a difference from the same line in a gas, and put on an absolute scale by the measured O 1s at 539.9 eV in H₂O (as given in Huang, J. Chem. Theory Comput., 20, 7990, 2024). A shift uses no measured value. The valence edge of Si is its bulk's, at the layer's middle in the clean stack, in each functional's own bands, and a crystal's includes spin–orbit coupling. Its distance from this cell's last filled level is our DFT code's, with r²SCAN's for PBEsol. A measurement from the Fermi level is higher by that level's height over the edge. Against measurements, this study's HSE06 values (r²SCAN's at metals) were off on average by 0.32 eV (28.4%) in 55 shifts of atoms at interfaces or defects (with the right sign in 50 of the 51 of 0.3 eV or more), 0.33 eV (12.1%) in 16 shifts between layers (with the right sign in 16 of the 16 of 0.3 eV or more) and 0.42 eV (42% of a typical shift of 1 eV) in 38 lines counted from another element's or from a metal's Fermi level. Our marks are 25% with nine right signs in ten for each of the first two groups, and 0.5 eV for the third. By those, the first misses. Without GeO₂'s values, whose miss led us to change Ge's PAW file, the first group was 0.29 eV (26.6%) off, and the first misses. 49 more measured values have no calculated one. A measured peak's assignment to a bonding is itself often inferred, and some were measured on another shell, as Ga's and Ge's 3d. Of the shifts in the first two groups, O's 12 were 0.50 eV (32.1%) off. As a test of the frozen core, HSE06's shifts between gas molecules were set against all-electron ΔSCF in PySCF: O 1s was, on average over 15 shifts, 0.02 eV (1%) off. Each value is one atom's, in one small model, and atoms of one bonding differ by a few tenths of an eV in a glass. The core is frozen but for the hole."}, {"for": ["25%: interstitial H, 1.4 Å into the amorphous SiO₂ from interface 1: O97, 5.8 Å from the defect's centre, with bonds to two Si"], "about": "XPS binding energies by ΔSCF in VASP 6.6.1, with plane waves to 420 eV and PAW potentials, in the screened hybrid HSE06, the meta-GGA r²SCAN and the GGA PBEsol, each self-consistent. A binding energy is the total energy with one core electron taken from one atom, less the ground state's, with the atoms held. The valence electrons relax about the hole. The hole is spherical and has no spin, and the other core electrons are frozen, so there are no multiplets, spin–orbit splittings, satellites or widths. The structures were relaxed beforehand in our DFT code's HSE06. The runs have the one k-point (¼, ¼, ¼). The electron leaves the cell, and the hole's periodic images are removed by this study's own solution of Komsa and Pasquarello's model, with the layers' calculated optical permittivities. That leaves a lone hole at its nearest interface, with the thick layer on each side going on for ever, and with any layer of under 8.5 Å between them as it is. No layer has free carriers. The defect has the lowest form that a search found near its site, from starts that were built by rule or proposed by learned potentials. It's named as it was built, and its bonds show what it became. Only a few of the added and near atoms have a hole. Most near ones were picked for a bond to an added atom or for the largest change of their potential in our DFT code, so they aren't typical. Each charge has the spin that a search for lower electronic states found in our DFT code, and keeps it with the hole. Of the charges that stayed at the defect, those given are up to three that HSE06 has lowest as the Fermi level crosses the gap of Si₀.₇₅Ge₀.₂₅, with the one at its top, and the neutral one of a bare O vacancy. None under −4 was tried, and those over +4 only for some impurities and added protons. The defect's own images are removed by that model too, with static permittivities, and its cell is lined up with the clean stack at the far atoms. Each binding energy is calculated as a difference from the same line in a gas, and put on an absolute scale by the measured O 1s at 539.9 eV in H₂O (as given in Huang, J. Chem. Theory Comput., 20, 7990, 2024). A shift uses no measured value. The valence edge of Si₀.₇₅Ge₀.₂₅ is its bulk's, at the layer's middle in the clean stack, in each functional's own bands, and a crystal's includes spin–orbit coupling. Its distance from this cell's last filled level is our DFT code's, with r²SCAN's for PBEsol. A measurement from the Fermi level is higher by that level's height over the edge. Against measurements, this study's HSE06 values (r²SCAN's at metals) were off on average by 0.32 eV (28.4%) in 55 shifts of atoms at interfaces or defects (with the right sign in 50 of the 51 of 0.3 eV or more), 0.33 eV (12.1%) in 16 shifts between layers (with the right sign in 16 of the 16 of 0.3 eV or more) and 0.42 eV (42% of a typical shift of 1 eV) in 38 lines counted from another element's or from a metal's Fermi level. Our marks are 25% with nine right signs in ten for each of the first two groups, and 0.5 eV for the third. By those, the first misses. Without GeO₂'s values, whose miss led us to change Ge's PAW file, the first group was 0.29 eV (26.6%) off, and the first misses. 49 more measured values have no calculated one. A measured peak's assignment to a bonding is itself often inferred, and some were measured on another shell, as Ga's and Ge's 3d. Of the shifts in the first two groups, O's 12 were 0.50 eV (32.1%) off. As a test of the frozen core, HSE06's shifts between gas molecules were set against all-electron ΔSCF in PySCF: O 1s was, on average over 15 shifts, 0.02 eV (1%) off. Each value is one atom's, in one small model, and atoms of one bonding differ by a few tenths of an eV in a glass. The core is frozen but for the hole."}], "members": [{"member": "0%: interstitial H, 1.4 Å into the amorphous SiO₂ from interface 1: O97, 5.8 Å from the defect's centre, with bonds to two Si", "HSE06": -0.01, "r²SCAN": -0.02, "PBEsol": -0.03}, {"member": "25%: interstitial H, 1.4 Å into the amorphous SiO₂ from interface 1: O97, 5.8 Å from the defect's centre, with bonds to two Si", "HSE06": -0.01, "r²SCAN": -0.02, "PBEsol": -0.05}], "agreement": {"margin": 0.1, "all methods": {"on_each_member's_sign": {"agree": 0, "disagree": 0, "too_close_to_tell": 2}, "on_each_pair's_order": {"agree": 0, "disagree": 0, "too_close_to_tell": 1}}, "r²SCAN against HSE06": {"on_each_member's_sign": {"agree": 0, "disagree": 0, "too_close_to_tell": 2}, "on_each_pair's_order": {"agree": 0, "disagree": 0, "too_close_to_tell": 1}, "mean_difference": -0.01, "mean_absolute_difference_as_percent_of_the_mean_size": null, "mean_absolute_difference_in_changes_between_members_as_percent_of_their_mean_size": null}, "PBEsol against HSE06": {"on_each_member's_sign": {"agree": 0, "disagree": 0, "too_close_to_tell": 2}, "on_each_pair's_order": {"agree": 0, "disagree": 0, "too_close_to_tell": 1}, "mean_difference": -0.03, "mean_absolute_difference_as_percent_of_the_mean_size": null, "mean_absolute_difference_in_changes_between_members_as_percent_of_their_mean_size": null}}}, {"quantity": "the change that the defect makes in an atom's O 1s binding energy, in eV, with the defect in charge −1", "methods_and_checks": [{"for": ["0%: interstitial H, 1.4 Å into the amorphous SiO₂ from interface 1: O97, 5.8 Å from the defect's centre, with bonds to two Si"], "about": "XPS binding energies by ΔSCF in VASP 6.6.1, with plane waves to 420 eV and PAW potentials, in the screened hybrid HSE06, the meta-GGA r²SCAN and the GGA PBEsol, each self-consistent. A binding energy is the total energy with one core electron taken from one atom, less the ground state's, with the atoms held. The valence electrons relax about the hole. The hole is spherical and has no spin, and the other core electrons are frozen, so there are no multiplets, spin–orbit splittings, satellites or widths. The structures were relaxed beforehand in our DFT code's HSE06. The runs have the one k-point (¼, ¼, ¼). The electron leaves the cell, and the hole's periodic images are removed by this study's own solution of Komsa and Pasquarello's model, with the layers' calculated optical permittivities. That leaves a lone hole at its nearest interface, with the thick layer on each side going on for ever, and with any layer of under 8.5 Å between them as it is. No layer has free carriers. The defect has the lowest form that a search found near its site, from starts that were built by rule or proposed by learned potentials. It's named as it was built, and its bonds show what it became. Only a few of the added and near atoms have a hole. Most near ones were picked for a bond to an added atom or for the largest change of their potential in our DFT code, so they aren't typical. Each charge has the spin that a search for lower electronic states found in our DFT code, and keeps it with the hole. Of the charges that stayed at the defect, those given are up to three that HSE06 has lowest as the Fermi level crosses the gap of Si, with the one at its top, and the neutral one of a bare O vacancy. None under −4 was tried, and those over +4 only for some impurities and added protons. The defect's own images are removed by that model too, with static permittivities, and its cell is lined up with the clean stack at the far atoms. Each binding energy is calculated as a difference from the same line in a gas, and put on an absolute scale by the measured O 1s at 539.9 eV in H₂O (as given in Huang, J. Chem. Theory Comput., 20, 7990, 2024). A shift uses no measured value. The valence edge of Si is its bulk's, at the layer's middle in the clean stack, in each functional's own bands, and a crystal's includes spin–orbit coupling. Its distance from this cell's last filled level is our DFT code's, with r²SCAN's for PBEsol. A measurement from the Fermi level is higher by that level's height over the edge. Against measurements, this study's HSE06 values (r²SCAN's at metals) were off on average by 0.32 eV (28.4%) in 55 shifts of atoms at interfaces or defects (with the right sign in 50 of the 51 of 0.3 eV or more), 0.33 eV (12.1%) in 16 shifts between layers (with the right sign in 16 of the 16 of 0.3 eV or more) and 0.42 eV (42% of a typical shift of 1 eV) in 38 lines counted from another element's or from a metal's Fermi level. Our marks are 25% with nine right signs in ten for each of the first two groups, and 0.5 eV for the third. By those, the first misses. Without GeO₂'s values, whose miss led us to change Ge's PAW file, the first group was 0.29 eV (26.6%) off, and the first misses. 49 more measured values have no calculated one. A measured peak's assignment to a bonding is itself often inferred, and some were measured on another shell, as Ga's and Ge's 3d. Of the shifts in the first two groups, O's 12 were 0.50 eV (32.1%) off. As a test of the frozen core, HSE06's shifts between gas molecules were set against all-electron ΔSCF in PySCF: O 1s was, on average over 15 shifts, 0.02 eV (1%) off. Each value is one atom's, in one small model, and atoms of one bonding differ by a few tenths of an eV in a glass. The core is frozen but for the hole."}, {"for": ["25%: interstitial H, 1.4 Å into the amorphous SiO₂ from interface 1: O97, 5.7 Å from the defect's centre, with bonds to two Si"], "about": "XPS binding energies by ΔSCF in VASP 6.6.1, with plane waves to 420 eV and PAW potentials, in the screened hybrid HSE06, the meta-GGA r²SCAN and the GGA PBEsol, each self-consistent. A binding energy is the total energy with one core electron taken from one atom, less the ground state's, with the atoms held. The valence electrons relax about the hole. The hole is spherical and has no spin, and the other core electrons are frozen, so there are no multiplets, spin–orbit splittings, satellites or widths. The structures were relaxed beforehand in our DFT code's HSE06. The runs have the one k-point (¼, ¼, ¼). The electron leaves the cell, and the hole's periodic images are removed by this study's own solution of Komsa and Pasquarello's model, with the layers' calculated optical permittivities. That leaves a lone hole at its nearest interface, with the thick layer on each side going on for ever, and with any layer of under 8.5 Å between them as it is. No layer has free carriers. The defect has the lowest form that a search found near its site, from starts that were built by rule or proposed by learned potentials. It's named as it was built, and its bonds show what it became. Only a few of the added and near atoms have a hole. Most near ones were picked for a bond to an added atom or for the largest change of their potential in our DFT code, so they aren't typical. Each charge has the spin that a search for lower electronic states found in our DFT code, and keeps it with the hole. Of the charges that stayed at the defect, those given are up to three that HSE06 has lowest as the Fermi level crosses the gap of Si₀.₇₅Ge₀.₂₅, with the one at its top, and the neutral one of a bare O vacancy. None under −4 was tried, and those over +4 only for some impurities and added protons. The defect's own images are removed by that model too, with static permittivities, and its cell is lined up with the clean stack at the far atoms. Each binding energy is calculated as a difference from the same line in a gas, and put on an absolute scale by the measured O 1s at 539.9 eV in H₂O (as given in Huang, J. Chem. Theory Comput., 20, 7990, 2024). A shift uses no measured value. The valence edge of Si₀.₇₅Ge₀.₂₅ is its bulk's, at the layer's middle in the clean stack, in each functional's own bands, and a crystal's includes spin–orbit coupling. Its distance from this cell's last filled level is our DFT code's, with r²SCAN's for PBEsol. A measurement from the Fermi level is higher by that level's height over the edge. Against measurements, this study's HSE06 values (r²SCAN's at metals) were off on average by 0.32 eV (28.4%) in 55 shifts of atoms at interfaces or defects (with the right sign in 50 of the 51 of 0.3 eV or more), 0.33 eV (12.1%) in 16 shifts between layers (with the right sign in 16 of the 16 of 0.3 eV or more) and 0.42 eV (42% of a typical shift of 1 eV) in 38 lines counted from another element's or from a metal's Fermi level. Our marks are 25% with nine right signs in ten for each of the first two groups, and 0.5 eV for the third. By those, the first misses. Without GeO₂'s values, whose miss led us to change Ge's PAW file, the first group was 0.29 eV (26.6%) off, and the first misses. 49 more measured values have no calculated one. A measured peak's assignment to a bonding is itself often inferred, and some were measured on another shell, as Ga's and Ge's 3d. Of the shifts in the first two groups, O's 12 were 0.50 eV (32.1%) off. As a test of the frozen core, HSE06's shifts between gas molecules were set against all-electron ΔSCF in PySCF: O 1s was, on average over 15 shifts, 0.02 eV (1%) off. Each value is one atom's, in one small model, and atoms of one bonding differ by a few tenths of an eV in a glass. The core is frozen but for the hole."}], "members": [{"member": "0%: interstitial H, 1.4 Å into the amorphous SiO₂ from interface 1: O97, 5.8 Å from the defect's centre, with bonds to two Si"}, {"member": "25%: interstitial H, 1.4 Å into the amorphous SiO₂ from interface 1: O97, 5.7 Å from the defect's centre, with bonds to two Si"}]}, {"quantity": "the change that the defect makes in an atom's Si 2p binding energy, in eV, with the defect in charge 0", "methods_and_checks": [{"for": ["0%: interstitial H, 1.4 Å into the amorphous SiO₂ from interface 1: Si85, 5.6 Å from the defect's centre, with bonds to four Si", "0%: interstitial H, 1.4 Å into the amorphous SiO₂ from interface 1: Si96, bonded to the added H, with bonds to two O, one H and one Si"], "about": "XPS binding energies by ΔSCF in VASP 6.6.1, with plane waves to 420 eV and PAW potentials, in the screened hybrid HSE06, the meta-GGA r²SCAN and the GGA PBEsol, each self-consistent. A binding energy is the total energy with one core electron taken from one atom, less the ground state's, with the atoms held. The valence electrons relax about the hole. The hole is spherical and has no spin, and the other core electrons are frozen, so there are no multiplets, spin–orbit splittings, satellites or widths. The structures were relaxed beforehand in our DFT code's HSE06. The runs have the one k-point (¼, ¼, ¼). The electron leaves the cell, and the hole's periodic images are removed by this study's own solution of Komsa and Pasquarello's model, with the layers' calculated optical permittivities. That leaves a lone hole at its nearest interface, with the thick layer on each side going on for ever, and with any layer of under 8.5 Å between them as it is. No layer has free carriers. The defect has the lowest form that a search found near its site, from starts that were built by rule or proposed by learned potentials. It's named as it was built, and its bonds show what it became. Only a few of the added and near atoms have a hole. Most near ones were picked for a bond to an added atom or for the largest change of their potential in our DFT code, so they aren't typical. Each charge has the spin that a search for lower electronic states found in our DFT code, and keeps it with the hole. Of the charges that stayed at the defect, those given are up to three that HSE06 has lowest as the Fermi level crosses the gap of Si, with the one at its top, and the neutral one of a bare O vacancy. None under −4 was tried, and those over +4 only for some impurities and added protons. The defect's own images are removed by that model too, with static permittivities, and its cell is lined up with the clean stack at the far atoms. Each binding energy is calculated as a difference from the same line in a gas, and put on an absolute scale by the measured Si 2p at 107.3 eV in SiH₄ (as given in Ozaki, arXiv:1607.05544, 2016). A shift uses no measured value. The valence edge of Si is its bulk's, at the layer's middle in the clean stack, in each functional's own bands, and a crystal's includes spin–orbit coupling. Its distance from this cell's last filled level is our DFT code's, with r²SCAN's for PBEsol. A measurement from the Fermi level is higher by that level's height over the edge. Against measurements, this study's HSE06 values (r²SCAN's at metals) were off on average by 0.32 eV (28.4%) in 55 shifts of atoms at interfaces or defects (with the right sign in 50 of the 51 of 0.3 eV or more), 0.33 eV (12.1%) in 16 shifts between layers (with the right sign in 16 of the 16 of 0.3 eV or more) and 0.42 eV (42% of a typical shift of 1 eV) in 38 lines counted from another element's or from a metal's Fermi level. Our marks are 25% with nine right signs in ten for each of the first two groups, and 0.5 eV for the third. By those, the first misses. Without GeO₂'s values, whose miss led us to change Ge's PAW file, the first group was 0.29 eV (26.6%) off, and the first misses. 49 more measured values have no calculated one. A measured peak's assignment to a bonding is itself often inferred, and some were measured on another shell, as Ga's and Ge's 3d. Of the shifts in the first two groups, Si's 36 were 0.20 eV (10.8%) off. As a test of the frozen core, HSE06's shifts between gas molecules were set against all-electron ΔSCF in PySCF: Si 2p was, on average over 5 shifts, 0.26 eV (12%) too large. Each value is one atom's, in one small model, and atoms of one bonding differ by a few tenths of an eV in a glass. The core is frozen but for the hole."}, {"for": ["25%: interstitial H, 1.4 Å into the amorphous SiO₂ from interface 1: Si85, 5.6 Å from the defect's centre, with bonds to three Si and one Ge", "25%: interstitial H, 1.4 Å into the amorphous SiO₂ from interface 1: Si96, bonded to the added H, with bonds to two O, one Ge and one H"], "about": "XPS binding energies by ΔSCF in VASP 6.6.1, with plane waves to 420 eV and PAW potentials, in the screened hybrid HSE06, the meta-GGA r²SCAN and the GGA PBEsol, each self-consistent. A binding energy is the total energy with one core electron taken from one atom, less the ground state's, with the atoms held. The valence electrons relax about the hole. The hole is spherical and has no spin, and the other core electrons are frozen, so there are no multiplets, spin–orbit splittings, satellites or widths. The structures were relaxed beforehand in our DFT code's HSE06. The runs have the one k-point (¼, ¼, ¼). The electron leaves the cell, and the hole's periodic images are removed by this study's own solution of Komsa and Pasquarello's model, with the layers' calculated optical permittivities. That leaves a lone hole at its nearest interface, with the thick layer on each side going on for ever, and with any layer of under 8.5 Å between them as it is. No layer has free carriers. The defect has the lowest form that a search found near its site, from starts that were built by rule or proposed by learned potentials. It's named as it was built, and its bonds show what it became. Only a few of the added and near atoms have a hole. Most near ones were picked for a bond to an added atom or for the largest change of their potential in our DFT code, so they aren't typical. Each charge has the spin that a search for lower electronic states found in our DFT code, and keeps it with the hole. Of the charges that stayed at the defect, those given are up to three that HSE06 has lowest as the Fermi level crosses the gap of Si₀.₇₅Ge₀.₂₅, with the one at its top, and the neutral one of a bare O vacancy. None under −4 was tried, and those over +4 only for some impurities and added protons. The defect's own images are removed by that model too, with static permittivities, and its cell is lined up with the clean stack at the far atoms. Each binding energy is calculated as a difference from the same line in a gas, and put on an absolute scale by the measured Si 2p at 107.3 eV in SiH₄ (as given in Ozaki, arXiv:1607.05544, 2016). A shift uses no measured value. The valence edge of Si₀.₇₅Ge₀.₂₅ is its bulk's, at the layer's middle in the clean stack, in each functional's own bands, and a crystal's includes spin–orbit coupling. Its distance from this cell's last filled level is our DFT code's, with r²SCAN's for PBEsol. A measurement from the Fermi level is higher by that level's height over the edge. Against measurements, this study's HSE06 values (r²SCAN's at metals) were off on average by 0.32 eV (28.4%) in 55 shifts of atoms at interfaces or defects (with the right sign in 50 of the 51 of 0.3 eV or more), 0.33 eV (12.1%) in 16 shifts between layers (with the right sign in 16 of the 16 of 0.3 eV or more) and 0.42 eV (42% of a typical shift of 1 eV) in 38 lines counted from another element's or from a metal's Fermi level. Our marks are 25% with nine right signs in ten for each of the first two groups, and 0.5 eV for the third. By those, the first misses. Without GeO₂'s values, whose miss led us to change Ge's PAW file, the first group was 0.29 eV (26.6%) off, and the first misses. 49 more measured values have no calculated one. A measured peak's assignment to a bonding is itself often inferred, and some were measured on another shell, as Ga's and Ge's 3d. Of the shifts in the first two groups, Si's 36 were 0.20 eV (10.8%) off. As a test of the frozen core, HSE06's shifts between gas molecules were set against all-electron ΔSCF in PySCF: Si 2p was, on average over 5 shifts, 0.26 eV (12%) too large. Each value is one atom's, in one small model, and atoms of one bonding differ by a few tenths of an eV in a glass. The core is frozen but for the hole."}], "members": [{"member": "0%: interstitial H, 1.4 Å into the amorphous SiO₂ from interface 1: Si85, 5.6 Å from the defect's centre, with bonds to four Si", "HSE06": -0.01, "r²SCAN": -0.01, "PBEsol": -0.02}, {"member": "0%: interstitial H, 1.4 Å into the amorphous SiO₂ from interface 1: Si96, bonded to the added H, with bonds to two O, one H and one Si", "PBEsol": 0.06}, {"member": "25%: interstitial H, 1.4 Å into the amorphous SiO₂ from interface 1: Si85, 5.6 Å from the defect's centre, with bonds to three Si and one Ge", "HSE06": -0.01, "r²SCAN": -0.02, "PBEsol": -0.03}, {"member": "25%: interstitial H, 1.4 Å into the amorphous SiO₂ from interface 1: Si96, bonded to the added H, with bonds to two O, one Ge and one H", "PBEsol": 0.05}]}, {"quantity": "the change that the defect makes in an atom's Si 2p binding energy, in eV, with the defect in charge −1", "methods_and_checks": [{"for": ["0%: interstitial H, 1.4 Å into the amorphous SiO₂ from interface 1: Si85, 5.6 Å from the defect's centre, with bonds to four Si", "0%: interstitial H, 1.4 Å into the amorphous SiO₂ from interface 1: Si96, bonded to the added H, with bonds to two O, one H and one Si"], "about": "XPS binding energies by ΔSCF in VASP 6.6.1, with plane waves to 420 eV and PAW potentials, in the screened hybrid HSE06, the meta-GGA r²SCAN and the GGA PBEsol, each self-consistent. A binding energy is the total energy with one core electron taken from one atom, less the ground state's, with the atoms held. The valence electrons relax about the hole. The hole is spherical and has no spin, and the other core electrons are frozen, so there are no multiplets, spin–orbit splittings, satellites or widths. The structures were relaxed beforehand in our DFT code's HSE06. The runs have the one k-point (¼, ¼, ¼). The electron leaves the cell, and the hole's periodic images are removed by this study's own solution of Komsa and Pasquarello's model, with the layers' calculated optical permittivities. That leaves a lone hole at its nearest interface, with the thick layer on each side going on for ever, and with any layer of under 8.5 Å between them as it is. No layer has free carriers. The defect has the lowest form that a search found near its site, from starts that were built by rule or proposed by learned potentials. It's named as it was built, and its bonds show what it became. Only a few of the added and near atoms have a hole. Most near ones were picked for a bond to an added atom or for the largest change of their potential in our DFT code, so they aren't typical. Each charge has the spin that a search for lower electronic states found in our DFT code, and keeps it with the hole. Of the charges that stayed at the defect, those given are up to three that HSE06 has lowest as the Fermi level crosses the gap of Si, with the one at its top, and the neutral one of a bare O vacancy. None under −4 was tried, and those over +4 only for some impurities and added protons. The defect's own images are removed by that model too, with static permittivities, and its cell is lined up with the clean stack at the far atoms. Each binding energy is calculated as a difference from the same line in a gas, and put on an absolute scale by the measured Si 2p at 107.3 eV in SiH₄ (as given in Ozaki, arXiv:1607.05544, 2016). A shift uses no measured value. The valence edge of Si is its bulk's, at the layer's middle in the clean stack, in each functional's own bands, and a crystal's includes spin–orbit coupling. Its distance from this cell's last filled level is our DFT code's, with r²SCAN's for PBEsol. A measurement from the Fermi level is higher by that level's height over the edge. Against measurements, this study's HSE06 values (r²SCAN's at metals) were off on average by 0.32 eV (28.4%) in 55 shifts of atoms at interfaces or defects (with the right sign in 50 of the 51 of 0.3 eV or more), 0.33 eV (12.1%) in 16 shifts between layers (with the right sign in 16 of the 16 of 0.3 eV or more) and 0.42 eV (42% of a typical shift of 1 eV) in 38 lines counted from another element's or from a metal's Fermi level. Our marks are 25% with nine right signs in ten for each of the first two groups, and 0.5 eV for the third. By those, the first misses. Without GeO₂'s values, whose miss led us to change Ge's PAW file, the first group was 0.29 eV (26.6%) off, and the first misses. 49 more measured values have no calculated one. A measured peak's assignment to a bonding is itself often inferred, and some were measured on another shell, as Ga's and Ge's 3d. Of the shifts in the first two groups, Si's 36 were 0.20 eV (10.8%) off. As a test of the frozen core, HSE06's shifts between gas molecules were set against all-electron ΔSCF in PySCF: Si 2p was, on average over 5 shifts, 0.26 eV (12%) too large. Each value is one atom's, in one small model, and atoms of one bonding differ by a few tenths of an eV in a glass. The core is frozen but for the hole."}, {"for": ["25%: interstitial H, 1.4 Å into the amorphous SiO₂ from interface 1: Si85, 5.6 Å from the defect's centre, with bonds to three Si and one Ge", "25%: interstitial H, 1.4 Å into the amorphous SiO₂ from interface 1: Si96, bonded to the added H, with bonds to two O, one Ge and one H"], "about": "XPS binding energies by ΔSCF in VASP 6.6.1, with plane waves to 420 eV and PAW potentials, in the screened hybrid HSE06, the meta-GGA r²SCAN and the GGA PBEsol, each self-consistent. A binding energy is the total energy with one core electron taken from one atom, less the ground state's, with the atoms held. The valence electrons relax about the hole. The hole is spherical and has no spin, and the other core electrons are frozen, so there are no multiplets, spin–orbit splittings, satellites or widths. The structures were relaxed beforehand in our DFT code's HSE06. The runs have the one k-point (¼, ¼, ¼). The electron leaves the cell, and the hole's periodic images are removed by this study's own solution of Komsa and Pasquarello's model, with the layers' calculated optical permittivities. That leaves a lone hole at its nearest interface, with the thick layer on each side going on for ever, and with any layer of under 8.5 Å between them as it is. No layer has free carriers. The defect has the lowest form that a search found near its site, from starts that were built by rule or proposed by learned potentials. It's named as it was built, and its bonds show what it became. Only a few of the added and near atoms have a hole. Most near ones were picked for a bond to an added atom or for the largest change of their potential in our DFT code, so they aren't typical. Each charge has the spin that a search for lower electronic states found in our DFT code, and keeps it with the hole. Of the charges that stayed at the defect, those given are up to three that HSE06 has lowest as the Fermi level crosses the gap of Si₀.₇₅Ge₀.₂₅, with the one at its top, and the neutral one of a bare O vacancy. None under −4 was tried, and those over +4 only for some impurities and added protons. The defect's own images are removed by that model too, with static permittivities, and its cell is lined up with the clean stack at the far atoms. Each binding energy is calculated as a difference from the same line in a gas, and put on an absolute scale by the measured Si 2p at 107.3 eV in SiH₄ (as given in Ozaki, arXiv:1607.05544, 2016). A shift uses no measured value. The valence edge of Si₀.₇₅Ge₀.₂₅ is its bulk's, at the layer's middle in the clean stack, in each functional's own bands, and a crystal's includes spin–orbit coupling. Its distance from this cell's last filled level is our DFT code's, with r²SCAN's for PBEsol. A measurement from the Fermi level is higher by that level's height over the edge. Against measurements, this study's HSE06 values (r²SCAN's at metals) were off on average by 0.32 eV (28.4%) in 55 shifts of atoms at interfaces or defects (with the right sign in 50 of the 51 of 0.3 eV or more), 0.33 eV (12.1%) in 16 shifts between layers (with the right sign in 16 of the 16 of 0.3 eV or more) and 0.42 eV (42% of a typical shift of 1 eV) in 38 lines counted from another element's or from a metal's Fermi level. Our marks are 25% with nine right signs in ten for each of the first two groups, and 0.5 eV for the third. By those, the first misses. Without GeO₂'s values, whose miss led us to change Ge's PAW file, the first group was 0.29 eV (26.6%) off, and the first misses. 49 more measured values have no calculated one. A measured peak's assignment to a bonding is itself often inferred, and some were measured on another shell, as Ga's and Ge's 3d. Of the shifts in the first two groups, Si's 36 were 0.20 eV (10.8%) off. As a test of the frozen core, HSE06's shifts between gas molecules were set against all-electron ΔSCF in PySCF: Si 2p was, on average over 5 shifts, 0.26 eV (12%) too large. Each value is one atom's, in one small model, and atoms of one bonding differ by a few tenths of an eV in a glass. The core is frozen but for the hole."}], "members": [{"member": "0%: interstitial H, 1.4 Å into the amorphous SiO₂ from interface 1: Si85, 5.6 Å from the defect's centre, with bonds to four Si"}, {"member": "0%: interstitial H, 1.4 Å into the amorphous SiO₂ from interface 1: Si96, bonded to the added H, with bonds to two O, one H and one Si"}, {"member": "25%: interstitial H, 1.4 Å into the amorphous SiO₂ from interface 1: Si85, 5.6 Å from the defect's centre, with bonds to three Si and one Ge"}, {"member": "25%: interstitial H, 1.4 Å into the amorphous SiO₂ from interface 1: Si96, bonded to the added H, with bonds to two O, one Ge and one H", "HSE06": -0.4}]}]}